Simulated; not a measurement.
{"formula": "AcAlOsO6", "space_group": "P312", "property": "refractive index and optical absorption", "method": {"name": "r²SCAN by independent particles, moved to HSE06's gap, without excitons, local fields, phonons or spin–orbit coupling", "program": "dft", "known_error": "We have no test on magnets, and in our tests on 54 other crystals with direct gaps over 1.2 eV, it missed the refractive index measured below the gap by 3% on average."}, "notes": ["Spin–orbit coupling, which is left out, may change the gap and this spectrum.", "The onsets share the error of HSE06's gap. In our one test on a magnet of a 4d or 5d metal HSE06's gap was about 2 eV wider than the measured one, and in 44 magnetic insulators of 3d metals it missed by 0.7 eV on average.", "The remaining notes are on the crystal's structure and ground state.", "The magnetic orders were compared without spin–orbit coupling, which is strong on Os, and can change which is lowest.", "r²SCAN can choose the wrong magnetic order, or give one to a crystal that really has none."], "caution": "Some of these results are doubtful; see the notes after them.", "values": {"refractive_index_at_long_wavelengths": 2.33, "electronic_permittivity": 5.44, "refractive_index_at_589_nm": 1.96, "refractive_index_at_589_nm_by_polarisation": {"across c": 2.09, "along c": 1.66}, "birefringence_at_long_wavelengths": 0.229, "birefringence_at_589_nm": 0.716, "abbe_number": null, "onset_of_direct_absorption_at_1_per_μm_eV": 1.56, "onset_above_band_gap_eV": 0.01, "onset_of_direct_absorption_at_10_per_μm_eV": 1.67, "direct_absorption_at_589_nm_per_μm": 2.8, "efficiency_of_an_ideal_solar_cell_0.5_μm_thick_by_direct_absorption_percent": 30.3}, "structure": {"cell": {"a": 5.09, "c": 5.349}, "sites": [["Al", "1a", 0, 0, 0], ["Ac", "1d", "1/3", "2/3", 0.5], ["Os", "1e", "2/3", "1/3", 0], ["O", "6l", 0.331, 0.0511, 0.7996]], "relaxed_in": "r²SCAN", "starting_structure": "a calculated one from the Alexandria database"}, "ground_state": {"method": "r²SCAN", "program": "dft", "energy_above_hull_meV_per_atom": 20, "magnetic_order": "antiferromagnetic"}, "notes_on_the_results": {"notes": ["Every transition is moved up by 1.18 eV, which makes the least direct gap 1.56 eV, as in HSE06. That is also its band gap, to within 0.02 eV.", "The transition across r²SCAN's least direct gap is weak: its Kane energy 2|p|²/m is 0.06 eV, as a mean over polarisations (0.05 across c and 0.07 along c). No transition at that point up to 3.0 eV higher has a mean Kane energy of 1 eV.", "The polarisations' onsets lie close together: their spread, from where one reaches 1 per μm to where all do, is 0.05 eV.", "Up to 9 eV, the mean ε₂, smoothed by 0.1 eV, has peaks of 5.3 at 1.8 eV, 1.7 at 2.8 eV, 5.3 at 4.4 eV and 5.1 at 8.5 eV.", "Light of 589 nm lies above the direct gap, so the index there is the real part of a complex one, which we haven't tested and which can change fast with the wavelength. The mean index rises by 0.7941 from 656 to 486 nm, for an Abbe number of 1.2, which doesn't count, since the crystal absorbs at or near those wavelengths.", "Sunlight (AM1.5G) offers 27.3 mA/cm² above the band gap of 1.55 eV, of which a film 500 nm thick on a mirror, with no reflection at its front, absorbs 26.3. With only the radiative loss of a perfect absorber with that gap, a film's efficiency would be 30.3%. That is as uncertain as the absorption near the edge.", "The shift exceeds the gap that it corrects, so the strength of the absorption near the edge is uncertain. Where that absorption is strong, the index is uncertain too, even at long wavelengths. In a magnet one shift for all transitions is crude, and those within an ion's own shell, which colour many such crystals, are missing. Its magnetic order, with its orbitals, has less symmetry than the given structure, and so adds to any difference between polarisations. Domains, or warmth, would average that part out. If p, d or f levels of Os form a band edge, spin–orbit coupling mixes them, which can brighten a weak or forbidden transition, though not one that parity forbids.", "The order of its spins splits polarisations that the given structure makes alike, so the spread of the onsets is unsure, and the birefringence may owe something to that order.", "HSE06 can hold up moments and open a false gap in a compound of a 4d or 5d metal that is really a metal, as many ruthenates and molybdates are.", "The remaining notes are on the crystal's structure and ground state.", "In its magnetic order, a distortion strains the crystal by up to 2.4% and shifts atoms by up to 0.07 Å, which is averaged out in the structure that is given.", "The ground state's band edges weren't searched for again with spin–orbit coupling, so its gap with that may be too wide.", "Without a U, the gap in r²SCAN of a compound with moments on an open d shell can be several times too narrow."]}, "run_times": {"this_property": ["HSE06 single point with band energies (36 atoms, 9 k-points, bands at 2 k-points, spin-polarised): 67 s on 32 vCPUs (AMD EPYC).", "r²SCAN single point with independent-particle optics, 2 runs (36 atoms, 98 k-points, spin-polarised): 1.9 min (1 k-point for the optics, 109 empty bands) and 50 min (172 empty bands, k·p interpolation between the k-points) on 16 vCPUs (Intel Xeon).", "Together these used 14 vCPU-hours."]}}